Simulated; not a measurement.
{"formula": "Ni9Sn2Te", "space_group": "P4/mmm", "property": "electric field gradients and quadrupole couplings", "method": {"name": "r²SCAN", "program": "our DFT code", "known_error": "In our tests on 74 crystals, 83 quadrupole couplings of various elements lay typically 10% from the measured ones, and within 25% four times in five, though small ones can be far off."}, "notes": ["The gradients are for atoms at rest. Vzz is the tensor's principal value of largest size. A coupling is the size of eQVzz/h, for the isotope's tabulated quadrupole moment Q (Stone, IAEA, INDC(NDS)-0833, 2021). A site's number counts its element's sites in the structure's order.", "Spin–orbit coupling is left out, which can move the gradients at and beside Sn and Te. In our tests it moved some heavy elements' by next to nothing, and Bi's in Bi₂Se₃ by over half.", "The gradient at Ni1, Ni2, Ni3 and Ni4 is less sure than the known error says. In our repeats of gradients over 0.3 × 10²¹ V/m² that passed our other checks, our DFT code's and VASP's sizes differed by over a quarter at 17 of 48 sites of Ni and 12 of 44 of Ir, against 4% of all others."], "caution": "Some of these results are doubtful; see the notes after them.", "values": {"sites": {"Ni1": {"Vzz_1e21_V_per_m2": -5.46, "asymmetry": 0.0, "Vzz_axis": "along c", "isotope": "61Ni", "quadrupole_coupling_size_MHz": 21.4, "highest_NQR_line_MHz": 10.7}, "Ni2": {"Vzz_1e21_V_per_m2": -4.48, "asymmetry": 0.03, "Vzz_axis": "at right angles to c", "isotope": "61Ni", "quadrupole_coupling_size_MHz": 17.5, "highest_NQR_line_MHz": 8.77}, "Ni3": {"Vzz_1e21_V_per_m2": -4.42, "asymmetry": 0.0, "Vzz_axis": "along c", "isotope": "61Ni", "quadrupole_coupling_size_MHz": 17.3, "highest_NQR_line_MHz": 8.65}, "Ni4": {"Vzz_1e21_V_per_m2": -5.37, "asymmetry": 0.01, "Vzz_axis": "at right angles to c", "isotope": "61Ni", "quadrupole_coupling_size_MHz": 21.0, "highest_NQR_line_MHz": 10.5}, "Sn": {"Vzz_1e21_V_per_m2": -0.52, "asymmetry": 0.0}, "Te": {"Vzz_1e21_V_per_m2": 4.51, "asymmetry": 0.0}}}, "structure": {"cell": {"a": 3.696, "c": 11.078}, "sites": [["Ni", "1a", 0, 0, 0], ["Ni", "2e", 0, 0.5, 0.5], ["Ni", "2g", 0, 0, 0.3318], ["Ni", "4i", 0, 0.5, 0.1663], ["Sn", "2h", 0.5, 0.5, 0.335], ["Te", "1c", 0.5, 0.5, 0]], "relaxed_in": "r²SCAN", "starting_structure": "a calculated one from the Alexandria database"}, "ground_state": {"method": "r²SCAN", "program": "our DFT code", "energy_above_hull_meV_per_atom": 81, "magnetic_order": "none", "kind_of_order_is_decided_in_this_method": false}, "notes_on_the_results": {"notes": ["By Löwdin's projections, Ni1's d orbitals hold 8.97 electrons, and dxy + dx²−y² − (dxz + dyz)/2 − dz² is −0.04, with z along the axis of Vzz; Ni2's d orbitals hold 8.93 electrons, and dxy + dx²−y² − (dxz + dyz)/2 − dz² is −0.03, with z along the axis of Vzz; Ni4's d orbitals hold 8.96 electrons, and dxy + dx²−y² − (dxz + dyz)/2 − dz² is −0.05, with z along the axis of Vzz. These counts move charge from anions to cations, so they compare only between sites with like neighbours, and to about 0.03 electron. A positive imbalance makes Vzz more positive, but uneven p orbitals, which aren't counted, often outweigh it.", "At Sn and Te, a coarser mesh of k-points may change the gradient by up to a quarter, or by 0.04 × 10²¹ V/m² where it is small.", "The remaining notes are on the crystal's structure and ground state.", "The magnetic order is undecided, since the lowest states are too close to rank with confidence."]}, "run_times": {"this_property": ["Our DFT code, r²SCAN single point with electric field gradients (12 atoms, 1,152 k-points): 50 s on 16 vCPUs (Intel Xeon).", "Our DFT code, r²SCAN single point with electric field gradients (12 atoms, 588 k-points): 23 s on 4 vCPUs (AMD EPYC).", "Our DFT code, r²SCAN single point (12 atoms, 588 k-points): 32 s on 4 vCPUs (AMD EPYC).", "Together these used 17 vCPU-minutes."]}}